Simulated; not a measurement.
{"formula": "Li2WBr6", "space_group": "R-3", "property": "band gap", "method": {"name": "HSE06, without phonons or spin–orbit coupling", "program": "dft", "known_error": "In our one test on a magnet of a 4d or 5d metal HSE06's gap was about 2 eV wider than the measured one, and in 44 magnetic insulators of 3d metals it missed by 0.7 eV on average."}, "notes": ["The least direct gap is taken within one spin.", "HSE06's band edges were sought on its k-mesh, at points where the ground state's bands lie at or near their edges, and where its own levels pointed to a narrower gap. So a place that symmetry doesn't fix is usually taken from those bands, and is only rough.", "Spin–orbit coupling, which is left out, may change this gap.", "An atomic sphere holds only a third to three quarters of a 4d or 5d ion's spin.", "Coordinates of k are in the reciprocal axes of the conventional cell.", "The remaining notes are on the crystal's structure and ground state.", "The magnetic orders were compared without spin–orbit coupling, which is strong on W, and can change which is lowest.", "r²SCAN+U+rVV10 can choose the wrong magnetic order, or give one to a crystal that really has none."], "caution": "The crystal's structure or ground state is in some doubt; see the notes after the results.", "values": {"band_gap_eV": 0.98, "gap_type": "indirect", "valence_top_at": "near k = (0.01, 0.52, 0.07)", "conduction_bottom_at": "Γ", "least_direct_gap_eV": 1.25, "least_direct_gap_at": "Γ", "band_gap_with_spin_orbit_eV": null, "sizes_of_the_largest_moments_within_atomic_spheres_μB": {"W": 1.36}}, "structure": {"cell": {"a": 6.597, "c": 18.393}, "sites": [["Li", "6c", 0, 0, 0.3323], ["W", "3a", 0, 0, 0], ["Br", "18f", 0.0027, 0.3183, 0.0804]], "relaxed_in": "r²SCAN+U+rVV10 (U = 3 eV on W)", "starting_structure": "a calculated one, made by putting other elements into a structure from the Materials Project or the Crystallography Open Database and relaxing it with the learned potential PET-OMat"}, "ground_state": {"method": "r²SCAN+U+rVV10", "program": "dft", "energy_above_hull_meV_per_atom": 0, "band_gap_eV": 1.2, "band_gap_with_spin_orbit_eV": 1.19, "magnetic_order": "ferromagnetic", "kind_of_order_is_decided_in_this_method": false}, "notes_on_the_results": {"notes": ["Both edges belong to the majority spin.", "HSE06 with spin–orbit coupling isn't set up here for magnets. The change that the coupling makes in r²SCAN+U+rVV10 would leave a gap of 0.97 eV, but what it does to this partly filled shell there needn't hold in HSE06.", "The remaining notes are on the crystal's structure and ground state.", "The magnetic order is undecided, since the lowest states are too close to rank with confidence.", "The gap depends on the order: in r²SCAN+U+rVV10 and on the same k-points, another state, with opposed spins and no net moment, has a gap that is 0.26 eV wider.", "The gap in r²SCAN+U+rVV10 may be too narrow, but a U on Mo or W can also open a gap in a crystal that is really a metal."]}, "run_times": {"this_property": ["HSE06 single point with band energies, 2 runs (9 atoms, 50 k-points, bands at 4 k-points, spin-polarised): 30 to 61 s each on 16 vCPUs (Intel Xeon).", "PBEsol+U single point, 2 runs (9 atoms, 16 k-points, spin-polarised): 6 to 8 s each on 4 vCPUs (Intel Xeon).", "PBEsol+U search for the lowest filling of the orbitals (9 atoms, 16 k-points, spin-polarised, light settings): 22 s on 4 vCPUs (Intel Xeon).", "Together these used 27 vCPU-minutes."]}}